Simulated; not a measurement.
{"film": "silicon-rich hydrogenated amorphous silicon nitride (SiN:H) with 13% H", "guest": "Pd", "method": "Plane-wave PAW DFT in our DFT code, at Γ, in fixed periodic cells with one added atom of the guest. Many starts were proposed by a learned potential, and r²SCAN found every structure here, with a cutoff of 330 eV, coarse grids and a held total spin. Energies are single points at those structures, with a free spin and the program's search for lower electronic states, in r²SCAN, r²SCAN+rVV10 and PBEsol at 570 eV, and in HSE06 and DD-PBE0 at 510 eV. (The cutoffs are smooth, and the program's warnings quote their upper ends, 10% higher.) Another method may prefer another site, spin or path than r²SCAN's. DD-PBE0 is PBE0 with 1/ε∞ of exact exchange, here 0.25. A full shell with a wide gap was tested for a magnetic state only in r²SCAN. There is no spin–orbit coupling, and no thermal or zero-point term. A cell's highest filled and lowest empty Kohn–Sham levels are given where they lie at the guest, shifted for its images, which can put them outside the gap.", "cells": "The film is modelled by 5 periodic cells, with no surface, which were chosen from 12 for a low energy and a wide gap. Each was built from chosen groups, with no dangling bond, by Wooten, Winer and Weaire's bond switching on our own rough springs, at a chosen 2.6 g/cm³, so its chemistry is assumed, and a deposited film has more defects. The learned potential PET-MAD-S 1.6 then relaxed each, with or without a brief anneal, and kept whichever of 50 or more local disturbances lowered it, and r²SCAN+rVV10 relaxed it to zero stress. This record uses 2 of them.", "check_against_measurements": "We found no measured energy of solution or charge level to check these against. Ten ions' bonds in silica, two silicate glasses and As₂Se₃ were a mean of 3.7% from those in X-ray absorption, and mostly too long, which missed our mark of 3%. The measured ions have compensating charges nearby, which these lack, and six are in a glass of another composition.", "known_errors": "Cells scatter by a median 0.14 eV, and in 10 trials another seed's first search moved the stablest energy by a mean of 0.15 eV (each about 6% of a typical one), and at worst by 0.65 eV. In cells four times as large, 9 energies at charge +1 moved by a mean of 0.02 eV (about 1%), 16 at +2 by 0.10 eV (2%), and 10 at higher charges by 0.25 eV (5%), and at worst by 0.53 eV. About a tenth of charged sites have a potential that is centred away from the guest, and can be further off. VASP's r²SCAN, at the same structures, differed from 21 energies of solution by a mean of 0.04 eV (1.5%). A search twice as hard found a site over 0.1 eV lower for 16 of 81 charges, and ended that much higher for 3. Real films have rarer and deeper sites, and other defects, than a few small cells do, and their density may differ.", "film_alone": {"atoms_in_a_cell": {"Si": 52, "N": 56, "H": 16}, "density_g_per_cm3": 2.63, "r²SCAN_permittivity_at_Γ_as_a_median_of_three_cells": {"static": 7.06, "optical": 4.07}, "gap_at_Γ_eV": {"r²SCAN": 2.62, "r²SCAN+rVV10": 2.59, "PBEsol": 2.21, "HSE06": 3.29, "DD-PBE0": 4.03}, "flaws_summed_over_these_cells": {"Si with 3 bonds": 2}}, "definitions": "An energy of solution is that of moving one atom from its own crystal (fcc Pd, relaxed in each semilocal method on a dense mesh), or from the vacuum, to the lowest site found in a cell. Any electrons go to or from the middle of that method's gap. A real contact sets another Fermi level, and each eV higher adds the charge × 1 eV, so a negative energy needn't mean that the metal dissolves. A charge is the whole cell's, and needn't be the guest's oxidation state. Its images are corrected by Kumagai and Oba's scheme. Charges from −1 to +2 were tried. A learned potential relaxed over 100 starts in a cell, in its voids and its bonds, and at each charge r²SCAN relaxed the lowest few and some others. The guest replaces no atom, so a slow reaction with the film could end lower. A charge has values only if r²SCAN leaves no loose electron, hole or spin in the film in at least half of the cells, though the film's own bonds may take up or give a pair of electrons. A level under 0 or over the gap lies in a band. Two of the film's atoms count as bonded up to 0.33 Å over their covalent radii's sum, unless both are Si, Ge, B or P and they share two or more N, O or C neighbours. A bond is listed as broken or made only if their distance also changes by over 0.5 Å, and a metal's contacts with metals, Si or Ge aren't listed.", "stablest_charge_at_mid-gap": {"r²SCAN": "0", "r²SCAN+rVV10": "0", "PBEsol": "0", "HSE06": "0", "DD-PBE0": "0"}, "its_mean_energy_of_solution_eV": {"from_its_crystal": {"r²SCAN": 0.1, "r²SCAN+rVV10": 0.05, "PBEsol": 0.17}, "from_the_free_atom": {"r²SCAN": -3.99, "r²SCAN+rVV10": -4.39, "PBEsol": -4.27, "HSE06": -3.1, "DD-PBE0": -3.11}}, "references'_moments_μB": {"an_atom_of_its_crystal": {"r²SCAN": 0.4, "r²SCAN+rVV10": 0.4, "PBEsol": 0.2}}, "mean_charge_levels_over_the_valence_edge_eV": {"r²SCAN": {"+2/0": -0.15, "0/−1": 2.14}, "r²SCAN+rVV10": {"+2/0": -0.16, "0/−1": 2.13}, "PBEsol": {"+2/0": -0.13, "0/−1": 1.98}, "HSE06": {"+2/0": 0.3, "0/−1": 2.64}, "DD-PBE0": {"+2/0": 0.66, "0/−1": 3.02}}, "methods_agree_on": {"the_stablest_charge": true, "the_sign_from_its_crystal": true, "the_sign_from_the_free_atom": true}, "by_charge": {"−1": {"mean_from_its_crystal_eV": {"r²SCAN": 0.94, "r²SCAN+rVV10": 0.88, "PBEsol": 1.04}, "mean_from_the_free_atom_eV": {"r²SCAN": -3.15, "r²SCAN+rVV10": -3.56, "PBEsol": -3.4, "HSE06": -2.11, "DD-PBE0": -2.1}, "r²SCAN_lowest_sites": {"cell 1": {"from_its_crystal_eV": 1.23, "charge_correction_in_that_eV": 0.21, "film's_bonds_changed": "none", "neighbours_Å": "Si 2.22, Si 2.29, N 2.37", "cell's_moment_μB": 1.0, "atoms_within_3.6_Å_of_the_guest_xyz": "Si 0.35 0.96 1.97; Si 0.56 -1.84 1.25; N -0.74 2.06 -0.90; H 0.06 -2.82 0.25; Si 0.63 2.91 -0.21; N -2.96 0.68 0.42; N 0.37 2.69 1.48; N -1.13 0.49 2.86; Si -2.37 2.19 -0.17; Si -2.60 -0.04 1.97; N 2.09 2.29 -1.11; N -2.50 -1.71 1.52; N 2.27 -2.12 1.44; N 1.86 0.88 2.87; Si -3.42 -0.26 -1.04"}, "cell 2": {"from_its_crystal_eV": 0.65, "charge_correction_in_that_eV": 0.27, "film's_bonds_changed": {"broken": {"Si–N": 2, "Si–Si": 1}, "made": {"Si–Si": 1, "Si–N": 1}}, "neighbours_Å": "N 2.13, Si 2.20, Si 2.26, Si 3.06", "cell's_moment_μB": 1.0, "guest's_Hirshfeld_moment_μB": 0.16, "highest_filled_level": {"over_the_film's_valence_edge_eV": 1.77, "share_on_the_guest": 0.18}, "atoms_within_3.6_Å_of_the_guest_xyz": "N 1.99 0.47 -0.60; Si -0.74 -0.04 -2.08; Si -1.77 -1.23 0.66; N 1.46 0.03 2.49; N -0.78 -2.01 1.97; Si 2.70 -1.03 -0.82; Si -0.04 -0.79 2.96; N -0.84 3.01 -0.60; Si 2.15 1.87 -1.46; H -2.94 1.40 -0.35; N -0.77 -1.64 -2.73; N 2.66 -1.84 0.67; N -2.18 0.83 -2.49; H 2.06 -2.65 0.80; N -1.07 0.57 3.25; N -3.11 -0.40 1.53"}}}, "0": {"mean_from_its_crystal_eV": {"r²SCAN": 0.1, "r²SCAN+rVV10": 0.05, "PBEsol": 0.17}, "mean_from_the_free_atom_eV": {"r²SCAN": -3.99, "r²SCAN+rVV10": -4.39, "PBEsol": -4.27, "HSE06": -3.1, "DD-PBE0": -3.11}, "r²SCAN_lowest_sites": {"cell 1": {"from_its_crystal_eV": 0.15, "film's_bonds_changed": "none", "neighbours_Å": "Si 2.22, Si 2.29, N 2.38", "cell's_moment_μB": 0, "atoms_within_3.6_Å_of_the_guest_xyz": "Si 0.34 0.96 1.97; Si 0.55 -1.84 1.26; N -0.76 2.07 -0.90; H 0.04 -2.81 0.25; Si 0.63 2.92 -0.21; N -2.95 0.69 0.26; N 0.35 2.70 1.49; N -1.16 0.50 2.84; Si -2.61 -0.01 1.90; Si -2.34 2.28 -0.11; N 2.07 2.29 -1.10; N -2.52 -1.69 1.51; N 2.26 -2.13 1.45; N 1.83 0.88 2.88"}, "cell 2": {"from_its_crystal_eV": 0.06, "film's_bonds_changed": {"broken": {"Si–N": 2, "Si–Si": 1}, "made": {"Si–Si": 1, "Si–N": 1}}, "neighbours_Å": "N 2.09, Si 2.14, Si 2.32", "cell's_moment_μB": 0, "lowest_empty_level": {"over_the_film's_valence_edge_eV": 2.24, "share_on_the_guest": 0.19}, "atoms_within_3.6_Å_of_the_guest_xyz": "N 1.93 0.47 -0.66; Si -0.98 -0.10 -1.90; Si -1.87 -1.21 0.65; N 1.36 0.08 2.39; N -0.85 -1.96 1.92; Si 2.66 -1.02 -0.88; Si -0.12 -0.75 2.92; N 2.53 -1.79 0.62; Si 2.05 1.88 -1.52; N -0.93 3.05 -0.64; N -0.76 -1.52 -2.79; H -3.03 1.45 -0.38; N -1.15 0.61 3.20; N -2.22 0.87 -2.50; Si 2.83 -0.77 1.91; N -3.18 -0.33 1.47; N 0.84 2.12 -2.74"}}}, "+2": {"mean_from_its_crystal_eV": {"r²SCAN": 3.03, "r²SCAN+rVV10": 2.95, "PBEsol": 2.63}, "mean_from_the_free_atom_eV": {"r²SCAN": -1.07, "r²SCAN+rVV10": -1.49, "PBEsol": -1.81, "HSE06": -0.41, "DD-PBE0": -0.4}, "r²SCAN_lowest_sites": {"cell 1": {"from_its_crystal_eV": 2.96, "charge_correction_in_that_eV": 0.79, "film's_bonds_changed": {"broken": {"Si–H": 1}, "made": {"N–H": 1}}, "neighbours_Å": "Si 2.28, Si 2.29, N 2.40", "cell's_moment_μB": 0, "lowest_empty_level": {"over_the_film's_valence_edge_eV": 0.61, "share_on_the_guest": 0.26}, "atoms_within_3.6_Å_of_the_guest_xyz": "Si 0.72 -1.55 1.50; Si 0.30 1.11 1.98; H -1.54 -1.46 0.92; N -0.74 2.09 -0.91; N -2.95 0.74 0.22; Si 0.63 3.02 -0.26; N -1.18 0.56 2.80; N 0.34 2.78 1.44; N -2.44 -1.61 1.43; Si -2.68 0.16 1.90; Si -2.34 2.34 -0.14; N 2.07 2.35 -1.12; N 2.31 -2.07 1.46; N 1.79 0.90 2.83"}, "cell 2": {"from_its_crystal_eV": 3.1, "charge_correction_in_that_eV": 0.78, "film's_bonds_changed": {"broken": {"Si–Si": 1}, "made": {"Si–N": 1}}, "neighbours_Å": "N 2.13, N 2.21, Si 2.29, Si 2.50, Si 3.04", "cell's_moment_μB": 0, "lowest_empty_level": {"over_the_film's_valence_edge_eV": 0.73, "share_on_the_guest": 0.26}, "atoms_within_3.6_Å_of_the_guest_xyz": "N -1.18 -0.21 1.76; N 1.00 -0.33 -1.94; Si 1.75 0.81 1.23; Si 0.19 -1.94 -1.56; Si 0.39 1.30 -2.28; N -1.27 1.61 -1.87; Si -0.76 -1.96 1.89; Si -2.75 0.08 1.01; Si -2.07 -2.08 -0.77; N 1.08 0.65 2.82; N -2.99 -0.62 -0.54; N 1.25 -2.82 -0.53; Si -0.60 0.98 2.92; H 1.37 2.25 -1.78; N 3.06 -0.22 0.89; Si -1.97 2.53 -0.55; N -2.80 1.77 0.81; N -1.92 -2.71 0.85; Si 0.99 -3.21 1.11; Si 2.85 -0.40 -2.07"}}}}, "charges_with_no_value": {"+1": "In r²SCAN a hole lies in the film, or in a new bond between its anions, in most or all of the cells."}, "doubts": ["Some of these results are doubtful; see the notes after them."], "notes_on_the_results": {"doubts": ["At charge −1 in cell 1, in r²SCAN, r²SCAN+rVV10, PBEsol and HSE06, an electron lies in the film, away from the guest.", "At charge −1 in cell 1, in DD-PBE0, much of the spin lies in the film, away from the guest.", "At charge −1 in cell 2, the guest binds to or undoes a flaw of the cell's own (Si with 3 bonds), which may hold some of the charge, and may be rarer in a real film.", "At charge 0 in cell 2, the guest binds to or undoes a flaw of the cell's own (Si with 3 bonds), which may hold some of the charge, and may be rarer in a real film."]}, "run_times": ["the guest's starting places, by geometry alone, 2 runs: 11 to 14 s each on 4 vCPUs (AMD EPYC 9755).", "relaxations with a learned potential, and not DFT, 16 runs (125 atoms): 6 to 26 s each on one shared H100.", "relaxations at each charge, in r²SCAN at the searches' cutoff, in our DFT code, 2 runs (125 atoms): 128 to 140 s each on one H100.", "single points in r²SCAN, then r²SCAN+rVV10, then PBEsol, with the search for lower states, in our DFT code, 8 runs (124 to 125 atoms): 68 to 245 s each on 8 vCPUs (AMD EPYC, AMD EPYC 9755, Intel Xeon).", "single points in HSE06, then DD-PBE0, with the search for lower states, in our DFT code, 2 runs (124 atoms): 13 to 14 s each on one H200.", "single points in HSE06, then DD-PBE0, with the search for lower states, in our DFT code, 6 runs (125 atoms): 26 to 36 s each on one H100.", "relaxations of the film with the guest taken out, in r²SCAN at the searches' cutoff, in our DFT code, 2 runs (124 atoms): 297 to 305 s each on 4 vCPUs (AMD EPYC 9755).", "single points in r²SCAN, with the search for lower states, in our DFT code (124 atoms): 90 s on 8 vCPUs (AMD EPYC 9755).", "the free atom in r²SCAN, in our DFT code (1 atoms): 465 s on 8 vCPUs (AMD EPYC).", "the free atom in r²SCAN+rVV10, in our DFT code (1 atoms): 400 s on 8 vCPUs (AMD EPYC).", "the free atom in PBEsol, in our DFT code (1 atoms): 123 s on 8 vCPUs (AMD EPYC).", "the free atom in HSE06, in our DFT code (1 atoms): 120 s on 8 vCPUs (AMD EPYC).", "the free atom in DD-PBE0, in our DFT code (1 atoms): 90 s on 8 vCPUs (AMD EPYC 9755).", "the guest's own crystal, relaxed in r²SCAN, in our DFT code (1 atoms): 10 s on 8 vCPUs (AMD EPYC).", "the guest's own crystal, relaxed in r²SCAN+rVV10, in our DFT code (1 atoms): 13 s on 8 vCPUs (AMD EPYC).", "the guest's own crystal, relaxed in PBEsol, in our DFT code (1 atoms): 11 s on 8 vCPUs (AMD EPYC)."]}